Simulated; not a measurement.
{"formula": "C14H23NO2", "space_group": "P-1", "property": "effective masses", "method": {"name": "r²SCAN+rVV10 without spin–orbit coupling or phonons, as the bare bands' conductivity masses, averaged over each edge's carriers at 300 K", "program": "The DFT code and BoltzTraP2 26.3.1"}, "notes": ["A carrier's mass is the harmonic mean over directions.", "The distance to the next band is the least at one k-point, among the states within 0.1 eV of the edge.", "A density-of-states mass gives the effective density of states at 300 K, and can lie under the conductivity mass where a band isn't parabolic.", "Values are capped at 50 mₑ. A heavier mass is only rough, and the interpolation's noise can make it far too light.", "Coordinates of k are in the reciprocal axes of the conventional cell.", "The remaining notes are on the crystal's structure and ground state.", "In a crystal of molecules, the gap in r²SCAN+rVV10 was typically 35 to 45% narrower than by G₀W₀ in our tests."], "structure": {"cell": {"a": 5.186, "b": 8.578, "c": 13.651, "alpha": 76.96, "beta": 79.02, "gamma": 80.68}, "sites": [["C", "2i", 0.0065, 0.4578, 0.1496], ["C", "2i", 0.0519, 0.3359, 0.3345], ["C", "2i", 0.0736, 0.305, 0.2271], ["C", "2i", 0.089, 0.1777, 0.4126], ["C", "2i", 0.1259, 0.2369, 0.5058], ["C", "2i", 0.2173, 0.6613, 0.2099], ["C", "2i", 0.156, 0.1027, 0.0581], ["C", "2i", 0.2123, 0.5743, 0.1246], ["C", "2i", 0.326, 0.5703, 0.3046], ["C", "2i", 0.3095, 0.366, 0.4597], ["C", "2i", 0.3318, 0.0658, 0.3761], ["C", "2i", 0.3342, 0.2023, 0.1938], ["C", "2i", 0.3451, 0.0401, 0.2685], ["C", "2i", 0.3692, 0.1835, 0.083], ["H", "2i", -0.0152, 0.2848, 0.7647], ["H", "2i", -0.0434, 0.1607, 0.0809], ["H", "2i", 0.0206, 0.5756, 0.9202], ["H", "2i", 0.0644, 0.7102, 0.4579], ["H", "2i", 0.0855, 0.7701, 0.7643], ["H", "2i", 0.088, 0.883, 0.574], ["H", "2i", 0.1462, 0.6001, 0.6458], ["H", "2i", 0.1703, 0.6675, 0.0585], ["H", "2i", 0.1844, 0.48, 0.8206], ["H", "2i", 0.1727, 0.9819, 0.2657], ["H", "2i", 0.1612, 0.9766, 0.097], ["H", "2i", 0.2103, 0.1427, 0.5633], ["H", "2i", 0.1833, 0.106, 0.9764], ["H", "2i", 0.3362, 0.7606, 0.18], ["H", "2i", 0.2798, 0.4635, 0.5012], ["H", "2i", 0.3376, 0.949, 0.4289], ["H", "2i", 0.4097, 0.5125, 0.1023], ["H", "2i", 0.3785, 0.3024, 0.0331], ["H", "2i", 0.4386, 0.8862, 0.9347], ["H", "2i", 0.4401, 0.1694, 0.7234], ["H", "2i", 0.5012, 0.261, 0.2012], ["H", "2i", 0.5131, 0.1155, 0.3771], ["H", "2i", 0.518, 0.3162, 0.4568], ["O", "2i", 0.417, 0.0589, 0.7603], ["O", "2i", 0.4824, 0.6325, 0.3391], ["N", "2i", 0.2469, 0.4283, 0.3557]], "relaxed_in": "r²SCAN+rVV10", "starting_structure": "a measured one from the Crystallography Open Database"}, "values": {"electron_mass_mₑ": 5.6, "electron_masses_by_direction_mₑ": {"at 10° from a": 3.3, "at 13° from the normal to the ab plane": 6.0, "at 4° from the normal to the ac plane": 15}, "electron_density_of_states_mass_mₑ": 4.2, "effective_density_of_conduction_states_at_300_K_per_cm3": 2.2e+20, "conduction_bottom_at": "zone-boundary point k = (0.5, 0.5, 0)", "distance_to_the_next_conduction_band_eV": 0.06, "hole_mass_mₑ": 5.4, "hole_masses_by_direction_mₑ": {"along a": 1.9, "at 10° from b": "over 50", "at 2° from the normal to the ab plane": "over 50"}, "hole_density_of_states_mass_mₑ": 6.2, "effective_density_of_valence_states_at_300_K_per_cm3": 3.8e+20, "valence_top_at": "zone-boundary point k = (0, 0, 0.5)", "distance_to_the_next_valence_band_eV": 0.12}, "ground_state": {"method": "r²SCAN+rVV10", "program": "dft", "energy_above_hull_meV_per_atom": 92, "magnetic_order": "none"}, "notes_on_the_results": {"notes": ["Holes, whose edge lies at the zone-boundary point k = (0, 0, 0.5): 1.88 mₑ along a, 51 at 10° from b and 1100 at 2° from the normal to the ab plane, with a harmonic mean of 5.44. Their density-of-states mass, with all bands and valleys, is 6.15 mₑ. At the edge's own wavevector, the next band lies 0.20 eV lower. Among the states within 0.1 eV of the edge, that vertical distance falls to about 0.12 eV.", "The remaining notes are on the crystal's structure and ground state.", "Its volume ends 5% smaller than in the measured structure from which it began. The calculation leaves out thermal and zero-point expansion."], "on_the_method": {"known_error": "We have no test on crystals of molecules or on bands as narrow as its electrons' and holes', whose masses depend strongly on the functional, and whose real carriers often hop as small polarons."}}, "run_times": {"this_property": ["r²SCAN+rVV10 single point with band energies, 4 runs (80 atoms, 20 k-points): from 26 s (bands at 58 k-points) to 72 s (bands at 320 k-points) on 16 vCPUs, summing to 3.4 min.", "BoltzTraP2, band interpolation and Boltzmann transport (80 atoms, 7 bands, 317 irreducible k-points): 3 s on 4 vCPUs (AMD EPYC).", "Together these used 55 vCPU-minutes."]}}